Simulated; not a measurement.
{"formula": "ScCo2Al", "space_group": "Pmma", "property": "electric field gradients and quadrupole couplings", "method": {"name": "r²SCAN", "program": "dft", "known_error": "In our tests on 74 crystals, none a known magnet or with a U, 83 quadrupole couplings lay typically 10% from the measured ones, but small ones can be far off, and in four salts with nearly degenerate d orbitals Fe's Mössbauer splittings were mostly 1.6 to 3 times too large."}, "notes": ["The gradients are for atoms at rest. Vzz is the tensor's principal value of largest size. A coupling is the size of eQVzz/h, for the isotope's tabulated quadrupole moment Q (Stone, IAEA, INDC(NDS)-0833, 2021). A site's number counts its element's sites in the structure's order.", "The gradients are those of the magnetic state, whose order, uneven filling of the orbitals or slight distortion can give a site a gradient or an asymmetry that the structure's symmetry forbids. Where it makes a site's atoms differ, the largest is given. An NQR line leaves out the hyperfine field of that order, which would split it.", "The remaining notes are on the crystal's structure and ground state.", "r²SCAN puts the magnetic metals Cr, Fe and Co too low in energy beside many of their compounds, so one that has been made can seem unstable, most of all where that element is among its competing phases.", "r²SCAN can give a metal moments that are too large, or that the real one lacks, and can choose the wrong order."], "caution": "Some of these results are doubtful; see the notes after them.", "structure": {"cell": {"a": 4.662, "b": 3.96, "c": 6.484}, "sites": [["Sc", "2e", 0.25, 0, 0.3059], ["Co", "2b", 0, 0.5, 0], ["Co", "2e", 0.25, 0, 0.8864], ["Al", "2f", 0.25, 0.5, 0.6459]], "relaxed_in": "r²SCAN", "starting_structure": "a guess, made by putting other elements into a known structure and scaling its cell"}, "values": {"sites": {"Sc": {"Vzz_1e21_V_per_m2": 2.81, "asymmetry": 0.11, "isotope": "45Sc", "quadrupole_coupling_size_MHz": 15.0, "highest_NQR_line_MHz": 3.2}, "Co1": {"Vzz_1e21_V_per_m2": 4.78, "asymmetry": 0.22, "isotope": "59Co", "quadrupole_coupling_size_MHz": 48.5, "highest_NQR_line_MHz": 10.3}, "Co2": {"Vzz_1e21_V_per_m2": 4.16, "asymmetry": 0.19, "isotope": "59Co", "quadrupole_coupling_size_MHz": 42.2, "highest_NQR_line_MHz": 9.02}, "Al": {"Vzz_1e21_V_per_m2": 1.67, "asymmetry": 0.03, "Vzz_axis": "along a", "isotope": "27Al", "quadrupole_coupling_size_MHz": 5.91, "highest_NQR_line_MHz": 1.77}}}, "ground_state": {"method": "r²SCAN", "program": "dft", "energy_above_hull_meV_per_atom": 95, "magnetic_order": "ferromagnetic", "kind_of_order_is_decided_in_this_method": false}, "notes_on_the_results": {"notes": ["By Löwdin's projections, Al's p orbital along the axis of Vzz holds 0.83 electrons, and the two across it 0.93 each on average. These counts move charge from anions to cations, so they compare only between sites with like neighbours, and to about 0.03 electron. In our tests an imbalance of under 0.2 electron followed the gradient poorly.", "At Sc, Co1 and Co2, a coarser mesh of k-points may change the gradient by up to a quarter, or by 0.04 × 10²¹ V/m² where it is small.", "The remaining notes are on the crystal's structure and ground state.", "Another structure of this formula, one from the Materials Project in space group Fm-3m, lies 90 meV per atom below the crystal.", "The magnetic order is undecided, since the lowest states are too close to rank with confidence."]}, "run_times": {"this_property": ["r²SCAN single point with electric field gradients, 2 runs (8 atoms, spin-polarised): 87 s (3,240 k-points) and 89 s (1,540 k-points) on 16 vCPUs.", "r²SCAN single point (8 atoms, 756 k-points, spin-polarised): 38 s on 16 vCPUs (Intel Xeon).", "Together these used 57 vCPU-minutes."]}}